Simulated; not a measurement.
{"formula": "Sr2Ag3AlGe4", "space_group": "P-4m2", "property": "plasma frequency and Fermi velocity", "method": {"name": "r²SCAN", "program": "The DFT code and BoltzTraP2 26.3.1", "known_error": "In our tests on 28 metals, its plasma frequencies missed the measured ones by 13% in the median and were mostly too high, most of all in the magnets Fe and FeSn, at 1.7 and 2.6 times the measured."}, "notes": ["BoltzTraP2 interpolated the bands from 1518 irreducible k-points. The sums over the Fermi surface are at 300 K, without spin–orbit coupling. The plasma frequency is Drude's, unscreened. All electrons are taken to have one mean free path λ, which isn't calculated. Correlations that make electrons heavier are left out."], "values": {"plasma_frequency_eV": 4.36, "rms_fermi_velocity_1e5_m_per_s": 7.63, "resistivity_times_mean_free_path_1e-16_ohm_m2": 21.3, "lowest_plasma_frequency_eV": 1.69, "highest_plasma_frequency_eV": 5.2, "resistivity_times_mean_free_path_along_best_axis_1e-16_ohm_m2": 15.2, "resistivity_times_mean_free_path_along_worst_axis_1e-16_ohm_m2": 101}, "structure": {"cell": {"a": 4.307, "c": 11.555}, "sites": [["Sr", "2g", 0, 0.5, 0.2513], ["Ag", "1a", 0, 0, 0], ["Ag", "2g", 0, 0.5, 0.6399], ["Al", "1b", 0.5, 0.5, 0], ["Ge", "1c", 0.5, 0.5, 0.5], ["Ge", "1d", 0, 0, 0.5], ["Ge", "2g", 0, 0.5, 0.8642]], "relaxed_in": "r²SCAN", "starting_structure": "a calculated one from the Alexandria database"}, "ground_state": {"method": "r²SCAN", "program": "dft", "energy_above_hull_meV_per_atom": 57, "magnetic_order": "none"}, "notes_on_the_results": {"notes": ["The plasma frequency is 5.20 eV in the ab plane and 1.69 along c, with a root mean square of 4.36. On their own k-mesh, these sums have 0.27 states per eV and atom at the Fermi level.", "The resistivity times λ is 15.2 × 10⁻¹⁶ Ω m² in the ab plane and 101 along c, with a harmonic mean of 21.3."]}, "run_times": {"this_property": ["r²SCAN single point with band energies (10 atoms, 200 k-points, bands at 45 k-points): 24 s on 4 vCPUs (AMD EPYC).", "r²SCAN single point with band energies, 8 runs (10 atoms, 200 k-points): from 14 s (bands at 105 k-points) to 68 s (bands at 1,518 k-points) on 16 vCPUs (AMD EPYC), summing to 4.5 min.", "BoltzTraP2, band interpolation and Boltzmann transport, 5 runs (10 atoms, 4 bands): from 4 s (45 irreducible k-points) to 18 s (1,518 irreducible k-points) on 4 vCPUs (AMD EPYC), summing to 45 s.", "Together these used 76 vCPU-minutes."]}}